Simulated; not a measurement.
{"formula": "YHfPt", "space_group": "P4/nmm", "property": "plasma frequency and Fermi velocity", "method": {"name": "r²SCAN", "program": "The DFT code and BoltzTraP2 26.3.1", "known_error": "In our tests on 28 metals, its plasma frequencies missed the measured ones by 13% in the median and were mostly too high, most of all in the magnets Fe and FeSn, at 1.7 and 2.6 times the measured."}, "notes": ["BoltzTraP2 interpolated the bands from 144 irreducible k-points. The sums over the Fermi surface are at 300 K, without spin–orbit coupling. The plasma frequency is Drude's, unscreened. All electrons are taken to have one mean free path λ, which isn't calculated. Correlations that make electrons heavier are left out."], "caution": "The crystal's structure or ground state is in some doubt; see the notes after the results.", "structure": {"origin_choice": 2, "cell": {"a": 4.597, "c": 6.754}, "sites": [["Y", "2c", 0.25, 0.25, 0.3723], ["Hf", "2a", 0.75, 0.25, 0], ["Pt", "2c", 0.25, 0.25, 0.793]], "relaxed_in": "r²SCAN", "starting_structure": "a calculated one from the Alexandria database"}, "values": {"plasma_frequency_eV": 3.31, "rms_fermi_velocity_1e5_m_per_s": 3.2, "resistivity_times_mean_free_path_1e-16_ohm_m2": 15.4, "lowest_plasma_frequency_eV": 3.0, "highest_plasma_frequency_eV": 3.46, "resistivity_times_mean_free_path_along_best_axis_1e-16_ohm_m2": 15.1, "resistivity_times_mean_free_path_along_worst_axis_1e-16_ohm_m2": 16.1}, "ground_state": {"method": "r²SCAN", "program": "dft", "energy_above_hull_meV_per_atom": 36, "magnetic_order": "none"}, "notes_on_the_results": {"notes": ["The plasma frequency is 3.46 eV in the ab plane and 3.00 along c, with a root mean square of 3.31. On their own k-mesh, these sums have 0.97 states per eV and atom at the Fermi level.", "The resistivity times λ is 15.1 × 10⁻¹⁶ Ω m² in the ab plane and 16.1 along c, with a harmonic mean of 15.4.", "The remaining notes are on the crystal's structure and ground state.", "The crystal lies 36 meV per atom above another structure of this formula, one built by analogy with a form of YPtAl, in space group Pnma."]}, "run_times": {"this_property": ["r²SCAN single point with band energies, 2 runs (6 atoms, 294 k-points): 15 s (bands at 60 k-points) and 19 s (bands at 144 k-points) on 4 vCPUs (AMD EPYC).", "r²SCAN single point with band energies (6 atoms, 294 k-points, bands at 320 k-points): 10 s on 16 vCPUs (Intel Xeon).", "BoltzTraP2, band interpolation and Boltzmann transport, 2 runs (6 atoms, 4 bands): 2 s (144 irreducible k-points) and 3 s (60 irreducible k-points) on 4 vCPUs (AMD EPYC).", "Together these used 5.3 vCPU-minutes."]}}